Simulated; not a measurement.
{"formula": "Pb2MgPuO8", "space_group": "Cmmm", "property": "relaxed structure and formation energy", "method": {"name": "r²SCAN", "program": "dft", "known_error": "On compounds of Pa to Cm in our tests, with or without rVV10, it missed over 50 measured formation enthalpies by 0.07 to 0.08 eV per atom and 147 volumes by 2.2% on average."}, "notes": ["A learned potential took the relaxation's first steps, and DFT finished it. No distortion of lower symmetry was looked for, except any that an order of spins or orbitals brings, so the crystal may be unstable against one.", "The values with spin–orbit coupling rest on a further run, with no atom moved and the spins started along c. All the others leave it out. With Pa to Cm we haven't tested the coupling's effect on the formation energy against measurement, and it can differ much between functionals and between programs.", "The hull is built from a list of measured and predicted phases of these elements, in the same method. Most of those were relaxed by a learned potential and then loosely by DFT, which in a few left the potential's cell as it was.", "In our tests the cohesive energies of Th to Cm missed by up to 1 eV per atom.", "Without spin–orbit coupling, which lowers free atoms of Tl, Pb, Bi and Po, the cohesive energy is too high.", "The density takes Pu's mass number as 244.", "A label such as O1 counts that element's sites, in the structure's order.", "Our list of phases has no other structure of this formula, so none was compared.", "A partly filled 5f shell has several states in r²SCAN, and a calculation can end in one that is up to 0.1 eV per atom above the lowest, with another gap and another ranking of the magnetic orders.", "The moments on plutonium are the spins alone, without the orbital moment, which opposes the spin and is usually as large or larger. The real moments on plutonium, and their order, may be quite different, or they may vanish.", "Plutonium has no stable isotope, so this crystal is radioactive.", "Its gap is called direct or indirect in the zone of the magnetic cell, which is twice as large as the crystal's primitive cell and folds its bands. r²SCAN puts the filled 5f levels of plutonium too high and the empty ones too low, so the real gap may be much wider than r²SCAN's, as it was by 1.5 to 2 eV in our tests of three dioxides.", "r²SCAN can choose the wrong magnetic order, or give one to a crystal that really has none."], "values": {"formation_energy_eV_per_atom": -1.83, "energy_above_hull_meV_per_atom": 55, "cohesive_energy_eV_per_atom": 4.61, "band_gap_eV": 1.03, "gap_is_direct": false, "least_direct_gap_eV": 1.13, "density_g_per_cm3": 8.25, "volume_Å3_per_atom": 13.6, "magnetic_order": "antiferromagnetic", "kind_of_order_is_decided_in_this_method": true, "net_moment_μB_per_formula_unit": 0.0, "formation_energy_with_spin_orbit_eV_per_atom": -1.829, "band_gap_with_spin_orbit_eV": 0.99, "dimensions_of_bonding": 3, "is_polar": false, "nearest_neighbours_Å": {"Pu–O": 2.0, "Mg–O": 2.12, "Pb–O": 2.13}, "neighbours": {"Pb": "6 O (2 at 2.13, 2 at 2.15 and 2 at 2.25 Å) [PbO₆ octahedron, angles 79 to 98°]", "Mg": "6 O (2 at 2.12 and 4 at 2.15 Å) [MgO₆ octahedron, angles 75 to 105°]", "Pu": "6 O (4 at 2.00 and 2 at 2.18 Å) [PuO₆ octahedron, angles 81 to 99°]", "O1": "1 Mg at 2.12 Å and 2 Pb at 2.13 Å", "O2": "2 Pb at 2.15 Å and 1 Pu at 2.18 Å", "O3": "1 Pu at 2.00 Å, 1 Mg at 2.15 Å and 1 Pb at 2.25 Å"}, "shortest_distances_of_other_pairs_Å": {"Pb–Pb": 3.14, "Mg–Pu": 3.23, "Pb–Mg": 3.88, "Pb–Pu": 3.92}, "lowest_mixture_of_other_formulas": [{"formula": "PbMgO3", "space_group": "R3c", "share_of_atoms": 0.417, "formation_energy_eV_per_atom": -1.792, "structure_is_from": "Alexandria"}, {"formula": "PbO2", "space_group": "P4_2/mnm", "share_of_atoms": 0.25, "formation_energy_eV_per_atom": -0.964, "structure_is_from": "the Materials Project"}, {"formula": "PuO2", "space_group": "Fm-3m", "share_of_atoms": 0.25, "formation_energy_eV_per_atom": -3.581, "structure_is_from": "the Materials Project"}, {"formula": "O2", "space_group": "C2/m", "share_of_atoms": 0.083, "formation_energy_eV_per_atom": -0.028, "structure_is_from": "the Materials Project"}], "energy_above_that_mixture_meV_per_atom": 55}, "structure": {"cell": {"a": 7.103, "b": 7.107, "c": 6.464}, "sites": [["Pb", "4k", 0, 0, 0.2431], ["Mg", "2b", 0.5, 0, 0], ["Pu", "2c", 0.5, 0, 0.5], ["O", "4g", 0.202, 0, 0], ["O", "4h", 0.193, 0, 0.5], ["O", "8n", 0, 0.3165, 0.2646]], "relaxed_in": "r²SCAN", "before_relaxation": {"source": "a calculated one from the Alexandria database", "space_group": "Cmmm", "cell": {"a": 7.165, "b": 7.201, "c": 6.561}, "sites": [["Pb", "4k", 0, 0, 0.243], ["Mg", "2b", 0.5, 0, 0], ["Pu", "2c", 0.5, 0, 0.5], ["O", "4g", 0.2035, 0, 0], ["O", "4h", 0.1964, 0, 0.5], ["O", "8n", 0, 0.318, 0.266]]}}, "notes_on_the_results": {"notes": ["Through its 6 O, Pb shares edges with 2 Pb, and corners with 4 Mg and 4 Pu. Through its 6 O, Mg shares edges with 2 Pu, and corners with 8 Pb. Through its 6 O, Pu shares edges with 2 Mg, and corners with 8 Pb.", "The formation energy is relative to fcc Pb, hcp Mg, distorted δ-Pu (not its usual form, antiferromagnetic in r²SCAN, unlike the real metal) and O₂ molecules.", "Spin–orbit coupling changes the gap by at most a third, and on average narrows the direct gaps by under a third of the least one, so the bands are taken not to be inverted by it."]}, "run_times": {"relaxation_and_ground_state": ["The learned potential PET-OMat, first guess at the structure, which DFT may not use (12 atoms): 6 s on 4 vCPUs (AMD EPYC).", "r²SCAN single point, 7 runs: from 16 s (12 atoms, 108 k-points, light settings) to 77 s (12 atoms, 256 k-points, spin-polarised) on 4 vCPUs (Intel Xeon), summing to 4.7 min.", "r²SCAN single point, 11 runs (spin-polarised): from 6 s (24 atoms, 64 k-points, light settings) to 53 s (24 atoms, 128 k-points) on 16 vCPUs, summing to 4.7 min.", "r²SCAN relaxation, 2 runs (12 atoms, 96 k-points, spin-polarised): 45 s (6 steps) and 77 s (8 steps) on 16 vCPUs (Intel Xeon).", "r²SCAN single point with band energies, 3 runs (24 atoms, 128 k-points, spin-polarised): from 49 s (bands at 27 k-points) to 74 s (bands at 58 k-points) on 16 vCPUs (Intel Xeon), summing to 2.9 min.", "r²SCAN single point with band energies (24 atoms, 16 k-points, bands at 10 k-points, spin-polarised): 44 s on 4 vCPUs (Intel Xeon).", "r²SCAN+SOC single point with band energies, 2 runs (24 atoms, 16 k-points): 3.3 min (bands at 10 k-points) and 18 min (with a search for the band edges over many further k-points) on 16 vCPUs (Intel Xeon).", "Together these used 8.7 vCPU-hours."]}}